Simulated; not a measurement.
{"formula": "Ti2NbPtN", "space_group": "P4/mmm", "property": "magnetic ground state among collinear orders", "method": {"name": "r²SCAN", "program": "dft", "known_error": "On metals with no moment on V to Ni or in an f shell in our tests, it told rightly whether a magnet has a net moment or is an antiferromagnet in 4 of 7, gave moments to 7 of 18 that have no magnetic order, and made weak magnets' moments several times too large. Its competing phases and elements may have used any of our builds. Put on one zero, their energies agreed within 0.13 meV per atom in nine of ten, but about one magnetic run in fifty ended in another state."}, "notes": ["The moments are spins alone, and a site's is that within a sphere whose radius is about 0.4 of its atom's shortest bond.", "The values with spin–orbit coupling rest on a further run, with no atom moved and the spins started along c. All the others leave it out.", "The polarisation is averaged over about 0.1 eV."], "caution": "Some of these results are doubtful; see the notes after them.", "structure": {"cell": {"a": 4.085, "c": 4.213}, "sites": [["Ti", "2e", 0, 0.5, 0.5], ["Nb", "1a", 0, 0, 0], ["Pt", "1c", 0.5, 0.5, 0], ["N", "1b", 0, 0, 0.5]], "relaxed_in": "r²SCAN", "starting_structure": "a calculated one from the Alexandria database"}, "values": {"magnetic_order": "ferromagnetic", "kind_of_order_is_decided_in_this_method": true, "net_moment_μB_per_formula_unit": 0.89, "magnetisation_T": 0.15, "site_moments_μB": {"Ti": 0.19, "Nb": 0.15}, "spin_polarisation_at_fermi_level_percent": 29, "with_spin_orbit": {"sizes_of_spin_moments_μB": {"Ti": 0.23, "Nb": 0.17}, "net_spin_moment_μB_per_formula_unit": 1.08}, "without_it_on_the_same_k_points": {"sizes_of_spin_moments_μB": {"Ti": 0.23, "Nb": 0.17}, "net_spin_moment_μB_per_formula_unit": 1.09}, "list_of_orders": [{"order": "parallel spins", "energy_meV_per_magnetic_atom": 0}, {"order": "spins opposed in all of the Ti–Ti pairs at 4.21 Å (no moment on Nb)", "energy_meV_per_magnetic_atom": 7.0}, {"order": "no moments", "energy_meV_per_magnetic_atom": 9.7}]}, "ground_state": {"method": "r²SCAN", "program": "dft", "energy_above_hull_meV_per_atom": 90}, "notes_on_the_results": {"notes": ["By their coarse meshes of k-points, the list's energies can be several meV off.", "The pairs that N bridges at over 140° are Ti–N–Ti at 4.09 Å (180°); and Nb–N–Nb at 4.21 Å (180°). DFT often gives a metal weak moments that the real one lacks, so this one's may not be real.", "This is the lowest state found from eight collinear starts. The list's distances and energies, per Ti or Nb atom, are from rougher runs with fewer k-points, on the structure relaxed from parallel spins. With the two compared states relaxed and with the full k-points, the best other state lies 4.3 meV per Ti or Nb atom higher."]}}